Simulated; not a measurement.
{"formula": "Sr2CaNi7B2", "space_group": "R-3m", "property": "plasma frequency and Fermi velocity", "method": {"name": "r²SCAN", "program": "The DFT code and BoltzTraP2 26.3.1", "known_error": "In our tests on 28 metals, its plasma frequencies missed the measured ones by 13% in the median and were mostly too high, most of all in the magnets Fe and FeSn, at 1.7 and 2.6 times the measured."}, "notes": ["BoltzTraP2 interpolated the bands from 2784 irreducible k-points. The sums over the Fermi surface are at 300 K, without spin–orbit coupling. The plasma frequency is Drude's, unscreened. All electrons are taken to have one mean free path λ, which isn't calculated. Correlations that make electrons heavier are left out."], "values": {"plasma_frequency_eV": 2.01, "rms_fermi_velocity_1e5_m_per_s": 3.34, "resistivity_times_mean_free_path_1e-16_ohm_m2": 43.2, "lowest_plasma_frequency_eV": 1.62, "highest_plasma_frequency_eV": 2.63, "resistivity_times_mean_free_path_along_best_axis_1e-16_ohm_m2": 27.3, "resistivity_times_mean_free_path_along_worst_axis_1e-16_ohm_m2": 61.0}, "structure": {"cell": {"a": 5.181, "c": 21.667}, "sites": [["Sr", "6c", 0, 0, 0.1437], ["Ca", "3a", 0, 0, 0], ["Ni", "3b", 0, 0, 0.5], ["Ni", "18h", 0.1611, 0.8389, 0.3951], ["B", "6c", 0, 0, 0.3297]], "relaxed_in": "r²SCAN", "starting_structure": "a calculated one, made by putting other elements into a structure from the Materials Project or the Crystallography Open Database and relaxing it with the learned potential PET-OMat"}, "ground_state": {"method": "r²SCAN", "program": "dft", "energy_above_hull_meV_per_atom": 22, "magnetic_order": "none"}, "notes_on_the_results": {"notes": ["The plasma frequency is 1.62 eV in the ab plane and 2.63 along c, with a root mean square of 2.01. On their own k-mesh, these sums have 0.19 states per eV and atom at the Fermi level.", "The resistivity times λ is 61.0 × 10⁻¹⁶ Ω m² in the ab plane and 27.3 along c, with a harmonic mean of 43.2."]}, "run_times": {"this_property": ["r²SCAN single point with band energies (12 atoms, 320 k-points, bands at 58 k-points): 27 s on 4 vCPUs (AMD EPYC).", "r²SCAN single point with band energies, 10 runs (12 atoms, 320 k-points): from 13 s (bands at 132 k-points) to 27 s (bands at 928 k-points) on 16 vCPUs, summing to 3.6 min.", "BoltzTraP2, band interpolation and Boltzmann transport, 5 runs (12 atoms): from 3 s (6 bands, 58 irreducible k-points) to 58 s (8 bands, 2,784 irreducible k-points) on 4 vCPUs (AMD EPYC), summing to 74 s.", "Together these used 65 vCPU-minutes."]}}